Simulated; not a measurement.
{"formula": "Zr2Fe3Ir", "space_group": "R-3m", "property": "electric field gradients and quadrupole couplings", "method": {"name": "r²SCAN", "program": "dft", "known_error": "These runs use the DFT code's usual PAW data, as the ground state did."}, "notes": ["The gradients are for atoms at rest. Vzz is the tensor's principal value of largest size. A coupling is the size of eQVzz/h, for the isotope's tabulated quadrupole moment Q (Stone, IAEA, INDC(NDS)-0833, 2021).", "Spin–orbit coupling is left out, which can move the gradients at and beside Ir. In our tests it moved some heavy elements' by next to nothing, and Bi's in Bi₂Se₃ by over half.", "The gradients are those of the magnetic state, whose order, uneven filling of the orbitals or slight distortion can give a site a gradient or an asymmetry that the structure's symmetry forbids. Where it makes a site's atoms differ, the largest is given. An NQR line leaves out the hyperfine field of that order, which would split it.", "The remaining notes are on the crystal's structure and ground state.", "r²SCAN can give a metal moments that are too large, or that the real one lacks, and can choose the wrong order."], "caution": "Some of these results are doubtful; see the notes after them.", "structure": {"cell": {"a": 5.026, "c": 12.774}, "sites": [["Zr", "6c", 0, 0, 0.376], ["Fe", "9d", 0.5, 0, 0.5], ["Ir", "3a", 0, 0, 0]], "relaxed_in": "r²SCAN", "starting_structure": "a calculated one from the Alexandria database"}, "values": {"sites": {"Zr": {"Vzz_1e21_V_per_m2": 0.37, "asymmetry": 0.0, "isotope": "91Zr", "quadrupole_coupling_size_MHz": 1.55, "highest_NQR_line_MHz": 0.466}, "Fe": {"Vzz_1e21_V_per_m2": -4.2, "asymmetry": 0.34}, "Ir": {"Vzz_1e21_V_per_m2": -19.8, "asymmetry": 0.0, "Vzz_axis": "along c", "isotope": "191Ir", "quadrupole_coupling_size_MHz": 390, "highest_NQR_line_MHz": 195}}}, "ground_state": {"method": "r²SCAN", "program": "dft", "energy_above_hull_meV_per_atom": 0, "magnetic_order": "ferromagnetic"}, "notes_on_the_results": {"notes": ["By Löwdin's projections in the DFT code, Ir's d orbitals hold 7.99 electrons, and dxy + dx²−y² − (dxz + dyz)/2 − dz² is +0.02, with z along the axis of Vzz. These counts move charge from anions to cations, so they compare only between sites with like neighbours, and to about 0.03 electron. A positive imbalance makes Vzz more positive, but uneven p orbitals, which aren't counted, often outweigh it.", "The gradient at Ir is less sure than the known error says.", "At Zr and Fe, a coarser mesh of k-points may change the gradient by up to a quarter, or by 0.04 × 10²¹ V/m² where it is small."]}, "run_times": {"this_property": ["r²SCAN single point with electric field gradients (6 atoms, 16×16×16 k-mesh, spin-polarised): 94 s on 16 vCPUs (Intel Xeon).", "r²SCAN single point with electric field gradients on a coarser k-mesh as a check (6 atoms, 13×13×13 k-mesh, spin-polarised): 4.3 min on 4 vCPUs (Intel Xeon).", "r²SCAN single point (6 atoms, 1,024 k-points, spin-polarised): 56 s on 4 vCPUs (AMD EPYC).", "Together these used 46 vCPU-minutes."]}}